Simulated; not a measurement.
{"formula": "ScVRh2Sb2", "space_group": "Pmn2_1", "property": "relaxed structure and formation energy", "method": {"name": "r²SCAN", "program": "dft", "known_error": "On compounds other than oxides and halides in our tests, it missed measured formation enthalpies by 0.06 eV per atom and volumes by 1.6% on average. Its competing phases and elements may have used any of our builds. Put on one zero, their energies agreed within 0.13 meV per atom in nine of ten, but about one magnetic run in fifty ended in another state."}, "notes": ["A learned potential took the relaxation's first steps, and DFT finished it. No distortion of lower symmetry was looked for, except any that an order of spins or orbitals brings, so the crystal may be unstable against one.", "The values with spin–orbit coupling rest on a further run, with no atom moved. All the others leave it out.", "The hull is built from a list of measured and predicted phases of these elements, in the same method. Most of those were relaxed by a learned potential and then loosely by DFT, which in a few left the potential's cell as it was.", "In our tests the cohesive energies of 22 transition metals missed by 0.4 eV per atom on average, and a compound carries its elements' errors in proportion.", "A label such as Rh1 counts that element's sites, in the structure's order.", "Our list of phases has no other structure of this formula, so none was compared."], "caution": "Some of these results are doubtful; see the notes after them.", "values": {"formation_energy_eV_per_atom": -0.821, "energy_above_hull_meV_per_atom": 0, "cohesive_energy_eV_per_atom": 4.93, "band_gap_eV": 0.37, "gap_is_direct": false, "least_direct_gap_eV": 0.76, "density_g_per_cm3": 7.82, "volume_Å3_per_atom": 19.3, "magnetic_order": "none", "formation_energy_with_spin_orbit_eV_per_atom": -0.816, "band_gap_with_spin_orbit_eV": 0.35, "least_direct_gap_with_spin_orbit_eV": 0.75, "dimensions_of_bonding": 3, "is_polar": true, "nearest_neighbours_Å": {"V–Rh": 2.41, "Rh–Sb": 2.58, "Sc–Rh": 2.71}, "neighbours": {"Sc": "4 Rh (2 at 2.71, 1 at 2.77 and 1 at 2.86 Å) and 6 Sb at 3.04 to 3.09 Å", "V": "4 Rh (1 at 2.41, 1 at 2.56 and 2 at 2.65 Å) and 6 Sb at 3.00 to 3.13 Å", "Rh1": "3 V (1 at 2.56 and 2 at 2.65 Å), 4 Sb (1 at 2.58 and 3 at 2.66 Å) and 1 Sc at 2.86 Å", "Rh2": "1 V at 2.41 Å, 4 Sb (3 at 2.66 and 1 at 2.81 Å) and 3 Sc (2 at 2.71 and 1 at 2.77 Å)", "Sb1": "4 Rh (3 at 2.66 and 1 at 2.81 Å), 4 Sc (1 at 3.04, 2 at 3.06 and 1 at 3.09 Å) and 2 V at 3.11 Å", "Sb2": "4 Rh (1 at 2.58 and 3 at 2.66 Å), 4 V (1 at 3.00, 2 at 3.07 and 1 at 3.13 Å) and 2 Sc at 3.07 Å"}, "lowest_mixture_of_other_formulas": [{"formula": "ScRhSb", "space_group": "F-43m", "share_of_atoms": 0.5, "formation_energy_eV_per_atom": -1.05, "structure_is_from": "OQMD"}, {"formula": "RhSb2", "space_group": "P2_1/c", "share_of_atoms": 0.25, "formation_energy_eV_per_atom": -0.505, "structure_is_from": "the Materials Project"}, {"formula": "V3Rh", "space_group": "Pm-3n", "share_of_atoms": 0.167, "formation_energy_eV_per_atom": -0.365, "structure_is_from": "the Materials Project"}, {"formula": "VRh", "space_group": "Cmmm", "share_of_atoms": 0.083, "formation_energy_eV_per_atom": -0.442, "structure_is_from": "the Materials Project"}], "energy_above_that_mixture_meV_per_atom": -72}, "structure": {"cell": {"a": 4.366, "b": 8.651, "c": 6.133}, "sites": [["Sc", "2a", 0, 0.125, 0], ["V", "2a", 0, 0.6221, 0.0225], ["Rh", "2a", 0, 0.3892, 0.2792], ["Rh", "2a", 0, 0.8536, 0.2402], ["Sb", "2a", 0, 0.1232, 0.4958], ["Sb", "2a", 0, 0.627, 0.5325]], "relaxed_in": "r²SCAN", "before_relaxation": {"source": "a calculated one from the Open Quantum Materials Database", "space_group": "Pmn2_1", "cell": {"a": 4.378, "b": 8.667, "c": 6.152}, "sites": [["Sc", "2a", 0, 0.1251, 0], ["V", "2a", 0, 0.6221, 0.0204], ["Rh", "2a", 0, 0.3889, 0.2779], ["Rh", "2a", 0, 0.8546, 0.2405], ["Sb", "2a", 0, 0.1234, 0.4952], ["Sb", "2a", 0, 0.6269, 0.5322]]}}, "notes_on_the_results": {"notes": ["With a gap as narrow as this crystal's, r²SCAN can put the wrong valley lowest, as it does in Ge.", "The formation energy is relative to hcp Sc (ferromagnetic in r²SCAN, unlike the real metal; the moments lower that metal by about 40 meV per Sc atom), bcc V, fcc Rh and rhombohedral Sb.", "The relaxed crystal is itself among the listed phases, one from OQMD.", "No moments survive from a start with parallel spins.", "The band gap is indirect, from the zone-boundary point k = (0, 0.5, 0) to a point near k = (0.45, 0, 0). The least direct gap lies at Γ. Here k is in the reciprocal axes of the conventional cell.", "In r²SCAN, a gap as narrow as this crystal's is often half the real one, or less."]}, "run_times": {"relaxation_and_ground_state": ["The learned potential PET-OMat, first guess at the structure, which DFT may not use (12 atoms): 17 s on 4 vCPUs (AMD EPYC).", "r²SCAN single point, 6 runs (12 atoms): from 12 s (48 k-points) to 33 s (256 k-points) on 4 vCPUs (AMD EPYC), summing to 2.2 min.", "r²SCAN relaxation (12 atoms, 90 k-points, 4 steps): 11 s on 16 vCPUs (AMD EPYC).", "r²SCAN single point with band energies (12 atoms, 96 k-points, bands at 127 k-points): 18 s on 16 vCPUs (AMD EPYC).", "r²SCAN single point with band energies, 2 runs (12 atoms, 96 k-points): 19 s (bands at 7 k-points) and 20 s (bands at 26 k-points) on 4 vCPUs (AMD EPYC).", "r²SCAN+SOC single point with band energies (12 atoms, 48 k-points, bands at 16 k-points): 21 s on 16 vCPUs (AMD EPYC).", "Together these used 26 vCPU-minutes."]}}